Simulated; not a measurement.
{"formula": "Cs3La2NpSe6", "space_group": "C2/m", "property": "effective masses", "method": {"name": "r²SCAN+rVV10 without spin–orbit coupling or phonons, as the bare bands' conductivity masses, averaged over each edge's carriers at 300 K", "program": "The DFT code and BoltzTraP2 26.3.1"}, "notes": ["A carrier's mass is the harmonic mean over directions.", "The distance to the next band is the least at one k-point, among the states within 0.1 eV of the edge.", "The masses are averaged over magnetic domains.", "The moments are held in their order, which a real crystal may have lost at 300 K. Another order, even of nearly the same energy, can halve or double a heavy mass.", "Values are capped at 50 mₑ. A heavier mass is only rough, and the interpolation's noise can make it far too light.", "In reality an actinide's 5f bands are much changed by spin–orbit coupling and by correlation, which are left out, so the figures for any edge that is made of them are only a rough guide.", "The remaining notes are on the crystal's structure and ground state.", "A partly filled 5f shell has several states in r²SCAN, and a calculation can end in one that is up to 0.1 eV per atom above the lowest, with another gap and another ranking of the magnetic orders.", "The ground state's moments on neptunium are the spins alone, without the orbital moments that spin–orbit coupling brings. The real moments on neptunium, and their order, may be quite different, or they may vanish.", "r²SCAN puts the filled 5f levels of neptunium too high and the empty ones too low, so the real gap may be much wider than r²SCAN's.", "With spin–orbit coupling a gap in r²SCAN+rVV10 is usually too narrow, so it needn't be nearer the real one than the gap without.", "r²SCAN+rVV10 can choose the wrong magnetic order, or give one to a crystal that really has none."], "caution": "Some of these results are doubtful; see the notes after them.", "structure": {"cell": {"a": 7.653, "b": 13.255, "c": 8.703, "beta": 107.02}, "sites": [["Cs", "2a", 0, 0, 0], ["Cs", "4g", 0, 0.3319, 0], ["La", "4h", 0, 0.1664, 0.5], ["Np", "2d", 0, 0.5, 0.5], ["Se", "4i", 0.2362, 0, 0.6928], ["Se", "8j", 0.2281, 0.3361, 0.692]], "relaxed_in": "r²SCAN+rVV10", "starting_structure": "a calculated one from the Alexandria database"}, "values": {"electron_mass_mₑ": 0.59, "electron_masses_by_direction_mₑ": {"at 7° from the normal to the bc plane": 0.56, "along b": 0.57, "at 7° from c": 0.64}, "electron_density_of_states_mass_mₑ": 1.1, "effective_density_of_conduction_states_at_300_K_per_cm3": 3.1e+19, "distance_to_the_next_conduction_band_of_its_spin_eV": 0.01, "hole_mass_mₑ": 11, "hole_masses_by_direction_mₑ": {"along b": 5.8, "at 8° from a": 13, "at 8° from the normal to the ab plane": "over 50"}, "hole_density_of_states_mass_mₑ": 7.4, "effective_density_of_valence_states_at_300_K_per_cm3": 5.1e+20, "distance_to_the_next_valence_band_of_its_spin_eV": 0.0}, "ground_state": {"method": "r²SCAN+rVV10", "program": "dft", "energy_above_hull_meV_per_atom": 1, "magnetic_order": "antiferromagnetic"}, "notes_on_the_results": {"notes": ["Holes: 5.81 mₑ along b, 13.1 at 8° from a and 79 at 8° from the normal to the ab plane, with a harmonic mean of 11.5. Their density-of-states mass, with all bands and valleys, is 7.42 mₑ. At the edge's own wavevector, the next band of its spin lies 0.07 eV lower. Among the states within 0.1 eV of the edge, that vertical distance falls to zero.", "The gap of these bands, 1.18 eV, is well under HSE06's, 2.09, so their edges may be other states than the real ones, or have other shapes.", "The magnetic cell is twice as large as the crystal's primitive cell. That folds the bands, so the next band can be the same one, brought from another wavevector.", "The remaining notes are on the crystal's structure and ground state.", "The ground state's band edges weren't searched for again with spin–orbit coupling, so its gap with that may be too wide."], "on_the_method": {"known_error": "We have no test on magnets or on bands as narrow as its holes', whose masses depend strongly on the functional, and whose real carriers often hop as small polarons."}}, "run_times": {"this_property": ["r²SCAN+rVV10 single point with band energies, 6 runs (24 atoms, 64 k-points, spin-polarised): from 18 min (bands at 287 k-points) to 38 min (bands at 265 k-points) on 16 vCPUs, summing to 3.1 h.", "BoltzTraP2, band interpolation and Boltzmann transport (24 atoms, 16 bands, 653 irreducible k-points): 24 s on 4 vCPUs (Intel Xeon).", "Together these used 50 vCPU-hours."]}}